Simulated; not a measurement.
{"formula": "LiMgRhF6", "space_group": "P4_2nm", "property": "effective masses", "method": {"name": "r²SCAN without spin–orbit coupling or phonons, as the bare bands' conductivity masses, averaged over each edge's carriers at 300 K", "program": "The DFT code and BoltzTraP2 26.3.1"}, "notes": ["A carrier's mass is the harmonic mean over directions.", "The distance to the next band is the least at one k-point, among the states within 0.1 eV of the edge.", "A density-of-states mass gives the effective density of states at 300 K, and can lie under the conductivity mass where a band isn't parabolic.", "Values are capped at 50 mₑ. A heavier mass is only rough, and the interpolation's noise can make it far too light.", "The remaining notes are on the crystal's structure and ground state.", "In our tests on compounds of Rh, Ir, Pd, Pt or Au with oxygen or a halogen, the gap in r²SCAN was typically 30 to 50% narrower than HSE06's, which may itself be too wide."], "caution": "Some of these results are doubtful; see the notes after them.", "structure": {"cell": {"a": 4.637, "c": 9.144}, "sites": [["Li", "2a", 0, 0, 0], ["Mg", "2a", 0, 0, 0.3309], ["Rh", "2a", 0, 0, 0.6664], ["F", "4c", 0.1943, 0.1943, 0.4995], ["F", "4c", 0.1978, 0.1978, 0.1674], ["F", "4c", 0.1976, 0.1976, 0.8311]], "relaxed_in": "r²SCAN", "starting_structure": "a calculated one from the Alexandria database"}, "values": {"electron_mass_mₑ": 3.1, "electron_masses_by_direction_mₑ": {"in the ab plane": 2.0, "along c": "over 50"}, "electron_density_of_states_mass_mₑ": 9.2, "effective_density_of_conduction_states_at_300_K_per_cm3": 7.1e+20, "conduction_bottom_at": "A", "distance_to_the_next_conduction_band_eV": 0.0, "hole_mass_mₑ": 29, "hole_masses_by_direction_mₑ": {"in the ab plane": 30, "along c": 28}, "hole_density_of_states_mass_mₑ": 25, "effective_density_of_valence_states_at_300_K_per_cm3": 3.1e+21, "valence_top_at": "Γ", "distance_to_the_next_valence_band_eV": 0.0}, "ground_state": {"method": "r²SCAN", "program": "dft", "energy_above_hull_meV_per_atom": 0, "magnetic_order": "none"}, "notes_on_the_results": {"notes": ["Electrons, whose edge lies at A: 2.05 mₑ in the ab plane and 370 along c, with a harmonic mean of 3.07. Their density-of-states mass, with all bands and valleys, is 9.24 mₑ. At the edge's own wavevector, the next band lies 0.02 eV higher. Among the states within 0.1 eV of the edge, that vertical distance falls to zero.", "The gap of these bands, 2.59 eV, is well under HSE06's with spin–orbit coupling, 4.46, but HSE06 can overstate the gaps of such compounds, so either may be the nearer."], "on_the_method": {"known_error": "We have no test on bands as narrow as its electrons' and holes', whose masses depend strongly on the functional, and whose real carriers often hop as small polarons."}}, "run_times": {"this_property": ["r²SCAN single point with band energies, 2 runs (18 atoms, 75 k-points): 16 s (bands at 40 k-points) and 23 s (bands at 46 k-points) on 4 vCPUs (Intel Xeon).", "r²SCAN single point with band energies, 4 runs (18 atoms, 75 k-points): from 14 s (bands at 248 k-points) to 27 s (bands at 320 k-points) on 16 vCPUs (AMD EPYC), summing to 87 s.", "BoltzTraP2, band interpolation and Boltzmann transport (18 atoms, 10 bands, 512 irreducible k-points): 20 s on 4 vCPUs (Intel Xeon).", "Together these used 27 vCPU-minutes."]}}